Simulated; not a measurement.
{"what": "The passage of one P atom through monolayer 1H-MoS₂ with O in place of one S of the upper face.", "series": ["Non-metal atoms through monolayer 1H-MoS₂ with O in place of one S of the upper face (the atom changes)", "P atoms through openings in monolayer 1H-MoS₂ (the opening changes)", "P atoms through sheets with O in place of one chalcogen of the upper face (the sheet changes)"], "method": "Plane-wave PAW DFT in VASP 6.6.1, with Gaussian smearing of 0.01 eV, and a correction of the energy for the cell's dipole. Structures, and every value that names no other method, are from r²SCAN+rVV10 on Γ alone, at its own lattice constant. Structures, paths and vibrations are on quicker settings (450 eV, coarser grids and softer datasets), and the values under energies are single points at 500 eV. At each minimum and top the next lower total moment was tried too. So was the next higher, if the free guest and the empty sheet have that much, if moments were opposed, or if the gap for turning a spin was under 1.2 eV. Where a low-lying state had two or more unpaired electrons on separate atoms, one start with those opposed was tried as well. The values of HSE06+D3(BJ), rev-vdW-DF2, RPBE+D3(0) are single points at those structures, from r²SCAN+rVV10's lowest spin state and any of another total within 0.4 eV, and not their own minima or saddles. D3 is added by the library dftd3, with no three-body term. Each value under energies includes the change that r²SCAN+rVV10 gave on a shifted 2×2 k-mesh. The periodic cell is neutral, with one guest, and the sheet free-standing, with no substrate or field. Spin is collinear, with no spin–orbit coupling. Energies are static, with no zero-point or thermal terms, except where they say so.", "search": "The learned potential PET-MAD-S 1.6 proposed the structures: it dropped the atom on up to ten spots of each face (or of one, where they're alike) and put it at 16 random places in the sheet, all within 2.4 Å of the defect's middle, and relaxed 14 ways through, of which 3 had their minima relaxed in DFT. The minima and tops given here were then relaxed in r²SCAN+rVV10, with every atom free and the cell fixed, by our own optimiser. A hop's images were roughly relaxed across it, each with a spring to its proposed place, and its saddle was then converged with no spring. A saddle's order was tested only in the guest's own vibrations. The atom was also dropped into the widest channel in r²SCAN+rVV10 itself, and straight over the potential's best landing if that lay within the sheet and no other drop had reached it. The path is the lowest over all those hops, which may be joined through copies by symmetry. Hops that looked far lower than the highest weren't climbed. No path was tried on which the atom stays behind in place of one of the sheet's, or carries one away, so a lower route may exist.", "lab_check": "This kind missed its only measured barrier: r²SCAN+rVV10 gives 4.2 eV for H through flat graphene, four times the 1.0 eV that one lab infers for it (Sun et al., arXiv:1912.09220), perhaps of another process. H's binding to graphene is within 3% of a value inferred from its lifetime on graphite, and Si's bond in graphene's vacancy within 4% of its imaged length. Six of seven observed sites or moments are right. The exception is H on h-BN, which is seen on B in a thin film, and here rests unbonded. Nothing is checked for the chalcogenides, or for a barrier at a defect.", "known_errors": "The search can miss a lower path or minimum. Two random cases that were searched again, harder and from another seed, gave the same within 1 meV, which is too few to say how often. The cell's size is still untested for atoms. The other functionals are at the main one's lattice constant, so part of their spread is strain. In graphene and h-BN, RPBE gains about 0.8 eV for each Å by which the sheet's bonds lengthen in all, which can be most of a low barrier, and rev-vdW-DF2 a third of that. ", "definitions": "A minimum counts if the guest has pulled none of the sheet's atoms from its place and lies within 3.2 Å of the defect's axis, or else only where no other was found. A landing is the lowest such one that an atom dropped from that side relaxed into, which can lie within the sheet, or any lower one on the paths at over 2.1 Å from the middle on that side, if the way from there has the same top. A barrier is the path's top over that landing, so it leaves out the energy to get away again afterwards. The binding energy is the free atom's and the empty sheet's, less that of the deepest minimum that counts, which needn't lie on the path. A height is over the sheet's middle plane, as that lies about the atom.", "empty_sheet": {"cell": "Mo27S53O1", "lattice_constant_A": 3.176, "faces_are_alike": false, "widest_straight_channel_radius_to_the_nuclei_A": 1.78, "cell_moment_muB": 0, "gap_between_the_cells_levels_at_Γ_eV": {"r²SCAN+rVV10": 1.69, "HSE06+D3(BJ)": 2.12}, "about": "It was relaxed from the lowest form that an earlier search, in our DFT code, had found from starts near the plain cut. One whose atoms have hopped to other sites could be lower.", "largest_move_as_the_opening_relaxed_A": 0.17}, "free_atom_moment_muB": {"r²SCAN+rVV10": 3.0, "HSE06+D3(BJ)": 3.0, "rev-vdW-DF2": 3.0, "RPBE+D3(0)": 3.0}, "outcome": "A trap lies on the path, out of which the atom has to climb about 4.7 eV in r²SCAN+rVV10, more than the barrier from above. In r²SCAN+rVV10 the top lies 2.6 eV over the free atom, so a landed atom leaves the sheet more easily than it passes, unless leaving has as high a barrier, which wasn't calculated.", "energies": {"barrier_from_above_eV": {"r²SCAN+rVV10": 3.49, "HSE06+D3(BJ)": 3.45, "rev-vdW-DF2": 3.46, "RPBE+D3(0)": 3.4}, "barrier_from_below_eV": {"r²SCAN+rVV10": 3.4, "HSE06+D3(BJ)": 2.94, "rev-vdW-DF2": 3.28, "RPBE+D3(0)": 3.45}, "binding_energy_eV": {"r²SCAN+rVV10": 0.89, "HSE06+D3(BJ)": 1.38, "rev-vdW-DF2": 1.13, "RPBE+D3(0)": 0.81}, "top_over_the_free_atom_eV": {"r²SCAN+rVV10": 2.6, "HSE06+D3(BJ)": 2.06, "rev-vdW-DF2": 2.33, "RPBE+D3(0)": 2.59}, "deepest_minimum_over_an_adatom_on_the_perfect_sheet_eV": {"r²SCAN+rVV10": -0.1, "HSE06+D3(BJ)": -0.51, "rev-vdW-DF2": -0.19, "RPBE+D3(0)": 0.06}, "top_over_an_adatom_on_the_perfect_sheet_eV": {"r²SCAN+rVV10": 3.39, "HSE06+D3(BJ)": 2.94, "rev-vdW-DF2": 3.27, "RPBE+D3(0)": 3.46}}, "agreement": {"barrier_from_above": "The 4 functionals span 0.090 eV (3% of r²SCAN+rVV10's value), and agree on the sign.", "binding_energy": "The 4 functionals span 0.57 eV (64% of r²SCAN+rVV10's value), and agree on the sign.", "top_over_the_free_atom": "The 4 functionals span 0.54 eV (21% of r²SCAN+rVV10's value), and agree on the sign."}, "the_guest's_vibrations_per_cm": {"about": "Harmonic, and negative where imaginary. The sheet is held still, so the top's lowest, which is taken as the one along the path, can be real. Those under about 100, or 200 for H, are within the noise.", "at_the_landing_from_above": [154, 282, 475], "at_the_top": [285, 343, 589]}, "what_zero_point_energy_would_add_to_the_barrier_eV": 0.0, "landing_from_above": {"height_A": 2.15, "nearest_neighbours_A": {"O": [1.62], "Mo": [2.48]}, "moment_in_the_guest's_paw_sphere_muB": 0.29, "guest_bader_charge_e": 0.72, "largest_move_of_a_sheet_atom_A": 0.88, "sheet_bonds_opened": ["Mo–O from 2.07 to 3.11 Å"], "cell_moment_muB": {"r²SCAN+rVV10": 1.0, "HSE06+D3(BJ)": 1.0, "rev-vdW-DF2": 1.0, "RPBE+D3(0)": 1.0}, "gap_between_the_cells_levels_at_Γ_eV": {"r²SCAN+rVV10": 0.7, "HSE06+D3(BJ)": 1.08}}, "landing_from_below": {"height_A": -3.69, "nearest_neighbours_A": {"S": [1.99]}, "moment_in_the_guest's_paw_sphere_muB": 0.35, "guest_bader_charge_e": 0.41, "largest_move_of_a_sheet_atom_A": 0.05, "cell_moment_muB": {"r²SCAN+rVV10": 1.0, "HSE06+D3(BJ)": 1.0, "rev-vdW-DF2": 1.0, "RPBE+D3(0)": 1.0}, "gap_between_the_cells_levels_at_Γ_eV": {"r²SCAN+rVV10": 0.59, "HSE06+D3(BJ)": 1.08}}, "top_of_the_path": {"height_A": 0.42, "nearest_neighbours_A": {"S": [2.03, 2.21], "Mo": [2.23, 2.35, 2.37]}, "moment_in_the_guest's_paw_sphere_muB": 0.01, "guest_bader_charge_e": 0.32, "largest_move_of_a_sheet_atom_A": 0.92, "sheet_bonds_opened": ["Mo–S from 2.41 to 4.10 Å", "Mo–S from 2.40 to 3.13 Å"], "cell_moment_muB": {"r²SCAN+rVV10": 1.0, "HSE06+D3(BJ)": 1.0, "rev-vdW-DF2": 1.0, "RPBE+D3(0)": 1.0}, "gap_between_the_cells_levels_at_Γ_eV": {"r²SCAN+rVV10": 0.31, "HSE06+D3(BJ)": 0.71}, "energy_of_deforming_the_sheet_alone_eV": 6.52}, "lower_minimum_with_an_atom_of_the_sheet_out_of_its_place": {"under_the_deepest_that_counts_on_the_quicker_settings_eV": 1.76, "height_A": 1.54, "from_the_axis_A": 0.08, "nearest_neighbours_A": {"O": [1.48], "Mo": [2.39, 2.42, 2.49]}, "sheet_bonds_opened": ["Mo–O from 2.07 to 3.56 Å", "Mo–O from 2.07 to 3.55 Å", "Mo–O from 2.07 to 3.58 Å"]}, "path": {"about": "From above to below, in r²SCAN+rVV10 on the quicker settings and the coarser mesh. Energies count from the landing from above, and the images' include the smearing's entropy. Images are only roughly relaxed, on springs, and can lie a few per cent over a saddle. Of two humps in a hop that mirror each other only one was climbed.", "steps": [{"minimum_eV": 0.0, "height_A": 2.15, "nearest_neighbours_A": {"O": [1.62], "Mo": [2.48]}}, {"hop": "not climbed, as it looked far lower than the highest"}, {"minimum_eV": -1.19, "height_A": 1.53, "nearest_neighbours_A": {"S": [1.93], "Mo": [2.41, 2.42, 2.51]}}, {"hop": "climbed", "top_eV": 3.49, "images_height_A": [1.53, 1.29, 0.93, 0.42, 0.22, 0.06, 0.02, 0.0, -0.28, -0.68, -1.02, -1.33, -1.57], "images_eV": [-1.19, -0.64, 1.46, 3.49, 3.24, 2.89, 2.82, 2.92, 3.31, 2.62, 0.87, -0.72, -1.2], "images_cell_moment_muB": [1.0, 1.0, 1.0, 1.0, 1.0, 1.0, 1.0, 1.0, 1.0, 1.0, 1.0, 1.0, 1.0], "its_dips_relaxed": [{"minimum_eV": 2.82, "height_A": 0.03, "nearest_neighbours_A": {"S": [2.07, 2.07], "Mo": [2.28, 2.43, 2.44]}}]}, {"minimum_eV": -1.2, "height_A": -1.57, "nearest_neighbours_A": {"S": [1.93], "Mo": [2.39, 2.45, 2.47]}}, {"hop": "not climbed, as it looked far lower than the highest"}, {"minimum_eV": 0.16, "height_A": -3.69, "nearest_neighbours_A": {"S": [1.99]}}], "crosses_this_far_from_the_axis_A": 2.5, "higher_paths_tops_eV": [3.72]}, "structures": {"about": "Cartesian positions in Å, from r²SCAN+rVV10, of the guest and then of 24 of the sheet's atoms about its way.", "cell": [[14.29, 8.25, 0.0], [-14.29, 8.25, 0.0], [0.0, 0.0, 17.0]], "empty": ["Mo 3.16 -1.82 -0.02", "Mo 1.52 0.88 -0.07", "S 3.10 0.01 1.53", "S 3.17 0.01 -1.58", "Mo -1.52 0.88 -0.07", "O 0.00 0.00 1.02", "S 0.00 0.00 -1.73", "S -1.56 2.68 1.53", "S -1.60 2.74 -1.58", "S 1.56 2.68 1.53", "S 1.60 2.74 -1.58", "Mo -1.58 -4.57 0.00", "S 0.00 -5.49 1.57", "S 0.00 -5.51 -1.55", "Mo -3.16 -1.82 -0.02", "S -1.55 -2.69 1.53", "S -1.58 -2.75 -1.58", "Mo 1.58 -4.57 0.00", "Mo 0.00 -1.76 -0.07", "S 1.55 -2.69 1.53", "S 1.58 -2.75 -1.58", "S -4.74 -2.73 1.56", "S -3.10 0.01 1.53", "S -3.17 0.01 -1.58"], "landing_from_above": ["P 0.00 -0.80 2.18", "Mo 3.16 -1.84 0.03", "Mo 1.56 0.98 0.09", "S 3.14 0.00 1.61", "S 3.12 0.02 -1.50", "Mo -1.56 0.98 0.09", "O 0.00 0.70 1.55", "S 0.00 -0.05 -1.40", "S -1.61 2.85 1.58", "S -1.60 2.73 -1.54", "S 1.61 2.85 1.58", "S 1.60 2.73 -1.54", "Mo -1.61 -4.63 -0.05", "S 0.00 -5.55 1.50", "S 0.00 -5.52 -1.62", "Mo -3.16 -1.85 0.03", "S -1.62 -2.85 1.56", "S -1.62 -2.78 -1.58", "Mo 1.61 -4.63 -0.05", "Mo 0.00 -2.00 0.01", "S 1.61 -2.85 1.56", "S 1.63 -2.78 -1.58", "S -4.77 -2.77 1.56", "S -3.14 -0.01 1.61", "S -3.12 0.02 -1.50"], "landing_from_below": ["P -0.01 -0.05 -3.72", "Mo 3.15 -1.82 -0.02", "Mo 1.56 0.89 -0.04", "S 3.12 0.00 1.55", "S 3.17 0.02 -1.58", "Mo -1.56 0.89 -0.06", "O 0.00 0.00 0.96", "S 0.01 0.02 -1.73", "S -1.56 2.69 1.54", "S -1.61 2.74 -1.58", "S 1.56 2.70 1.55", "S 1.61 2.74 -1.58", "Mo -1.58 -4.57 0.00", "S 0.00 -5.49 1.56", "S 0.00 -5.51 -1.55", "Mo -3.15 -1.82 -0.02", "S -1.55 -2.70 1.53", "S -1.58 -2.76 -1.59", "Mo 1.58 -4.57 0.00", "Mo -0.01 -1.79 -0.08", "S 1.55 -2.70 1.53", "S 1.58 -2.76 -1.59", "S -4.73 -2.73 1.56", "S -3.12 0.01 1.54", "S -3.18 0.01 -1.59"], "top_of_the_path": ["P -1.03 -2.39 0.45", "Mo 3.35 -1.93 -0.13", "Mo 1.55 1.13 -0.21", "S 3.09 0.01 1.38", "S 3.17 0.00 -1.66", "Mo -1.48 0.97 -0.11", "O 0.11 0.21 0.88", "S -0.01 0.31 -1.95", "S -1.52 2.73 1.52", "S -1.62 2.81 -1.60", "S 1.58 2.78 1.50", "S 1.62 2.95 -1.71", "Mo -1.74 -4.64 0.17", "S 0.05 -5.46 1.61", "S -0.06 -5.46 -1.46", "Mo -3.31 -1.94 0.17", "S -2.01 -3.01 2.11", "S -1.77 -2.86 -1.57", "Mo 1.65 -4.59 -0.02", "Mo 0.74 -1.36 -0.46", "S 1.70 -2.67 1.43", "S 1.84 -2.94 -1.80", "S -4.95 -2.82 1.66", "S -3.02 0.03 1.56", "S -3.15 -0.07 -1.48"]}, "run_times": ["r²SCAN+rVV10 relaxations of the perfect sheet's unit in VASP, at eight lattice constants (3 atoms): 1,317 s on 8 vCPUs (AMD EPYC).", "r²SCAN+rVV10 relaxation in VASP, with any trials of other spin states, 21 runs (81 to 82 atoms): 361 to 9,079 s each on 32 vCPUs (AMD EPYC, Intel Xeon).", "a search for resting places and paths, by the learned potential PET-MAD-S 1.6 (82 atoms): 3,185 s on 8 vCPUs (AMD EPYC).", "r²SCAN+rVV10 relaxation of one image across its path, in VASP, 49 runs (82 atoms): 2,122 to 9,572 s each on 16 vCPUs (AMD EPYC, Intel Xeon).", "r²SCAN+rVV10 search for a saddle in VASP, with the guest's vibrations and any trials of other spin states there, 5 runs (82 atoms): 4,540 to 10,130 s each on 32 vCPUs (AMD EPYC, Intel Xeon).", "r²SCAN+rVV10 search for a saddle in VASP, which didn't settle, 2 runs (82 atoms): 12,670 to 17,516 s each on 32 vCPUs (AMD EPYC).", "single points in VASP, with any trials of other spin states, by r²SCAN+rVV10, rev-vdW-DF2, RPBE+D3(0), 4 runs (81 to 82 atoms): 2,728 to 16,891 s each on 16 vCPUs (AMD EPYC).", "single points in VASP, with any trials of other spin states, by r²SCAN+rVV10, HSE06+D3(BJ), 4 runs (81 to 82 atoms): 3,277 to 6,723 s each on 32 vCPUs (AMD EPYC, Intel Xeon).", "single points in VASP, with any trials of other spin states, by r²SCAN+rVV10 (81 atoms): 9,891 s on 16 vCPUs (AMD EPYC).", "the guest's vibrations by finite differences, in r²SCAN+rVV10, in VASP (82 atoms): 3,321 s on 16 vCPUs (AMD EPYC).", "single points in VASP, with any trials of other spin states, by r²SCAN+rVV10, rev-vdW-DF2, RPBE+D3(0) (1 atoms): 584 s on 8 vCPUs (AMD EPYC).", "single points in VASP, with any trials of other spin states, by r²SCAN+rVV10, HSE06+D3(BJ) (1 atoms): 415 s on 8 vCPUs (AMD EPYC).", "single points in VASP, with any trials of other spin states, by r²SCAN+rVV10 (1 atoms): 112 s on 8 vCPUs (AMD EPYC)."]}